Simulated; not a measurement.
{"formula": "Hf2RuIr", "space_group": "P4/mmm", "property": "Bader charges", "method": {"name": "r²SCAN, with Bader's analysis of the density", "program": "our DFT code", "known_error": "In our tests on over 100 crystals, our DFT code's and VASP's mean charges of an element differed by 0.01 e in the median, and by about 0.3 e at most, in perchlorates, where our DFT code's match a calculation with all the electrons."}, "notes": ["A Bader charge is not an oxidation state: in a salt it's usually smaller, and in an alloy it also counts how the atoms share the space.", "Our own script averages the atoms' charges, and gives any maximum of the density on a bond between two like atoms of a non-metal or metalloid to those atoms.", "Electrons between the atoms, as in an electride, count as an atom's unless the density has a maximum there.", "The values leave out spin–orbit coupling."], "structure": {"cell": {"a": 3.287, "c": 6.339}, "sites": [["Hf", "2g", 0, 0, 0.2499], ["Ru", "1c", 0.5, 0.5, 0], ["Ir", "1d", 0.5, 0.5, 0.5]], "relaxed_in": "r²SCAN", "starting_structure": "a calculated one from the Alexandria database"}, "values": {"mean_charges_e": {"Hf": 1.67, "Ru": -1.48, "Ir": -1.86}, "mean_basin_volumes_Å3": {"Hf": 12.6, "Ru": 20.8, "Ir": 22.5}}, "ground_state": {"method": "r²SCAN", "program": "our DFT code", "energy_above_hull_meV_per_atom": 55, "magnetic_order": "none"}, "run_times": {"this_property": ["Our DFT code, r²SCAN single point with Bader charges (4 atoms, 3,072 k-points): 44 s on 4 vCPUs (Intel Xeon)."]}}